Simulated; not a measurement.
{"formula": "FeNb2VSe10", "space_group": "Pm", "property": "band gap", "method": {"name": "HSE06, without phonons or spin–orbit coupling", "program": "dft", "known_error": "In our tests HSE06 left no gap in two magnets that are measured to have one of about 1 eV or more."}, "notes": ["The calculation keeps the crystal's symmetry, so it could miss a gap that needs orbitals or charges to order, or atoms to pair.", "The remaining notes are on the crystal's structure and ground state.", "Without a U, r²SCAN+rVV10 can turn an insulating sulfide or selenide with moments into a metal, as r²SCAN did GaV₄S₈ in our tests, though most such metals had no gap in HSE06 either.", "r²SCAN+rVV10 can give a metal moments that are too large, or that the real one lacks, and can choose the wrong order."], "values": {"band_gap_eV": 0.0}, "structure": {"cell": {"a": 9.167, "b": 3.491, "c": 10.474, "beta": 115.19}, "sites": [["Fe", "1a", 0, 0, 0], ["Nb", "1a", 0.2853, 0, 0.5564], ["Nb", "1b", 0.8344, 0.5, 0.2818], ["V", "1b", 0.1088, 0.5, 0.8173], ["Se", "1a", 0.0503, 0, 0.2853], ["Se", "1a", 0.3177, 0, 0.8272], ["Se", "1a", 0.5996, 0, 0.1551], ["Se", "1a", 0.7181, 0, 0.4056], ["Se", "1a", 0.8937, 0, 0.7452], ["Se", "1b", 0.0693, 0.5, 0.5534], ["Se", "1b", 0.2095, 0.5, 0.0744], ["Se", "1b", 0.3954, 0.5, 0.4277], ["Se", "1b", 0.5231, 0.5, 0.6765], ["Se", "1b", 0.8031, 0.5, 1.0083]], "relaxed_in": "r²SCAN+rVV10", "starting_structure": "a calculated one from the Materials Project"}, "ground_state": {"method": "r²SCAN+rVV10", "program": "dft", "energy_above_hull_meV_per_atom": 10, "band_gap_eV": 0.0, "magnetic_order": "antiferromagnetic"}, "notes_on_the_results": {"notes": ["The bands touch, cross or nearly do, so any gap is under 0.05 eV.", "The band edges aren't followed once the gap has closed, so how far the bands overlap or have crossed is unknown."]}, "run_times": {"this_property": ["HSE06 single point with band energies, 3 runs (28 atoms, 18 k-points, spin-polarised): from 5.0 min (bands at 9 k-points) to 5.7 min (bands at 11 k-points) on 32 vCPUs (Intel Xeon), summing to 16 min.", "PBEsol+U single point, 6 runs (28 atoms, 6 k-points, spin-polarised): 18 to 42 s each on 4 vCPUs (Intel Xeon), summing to 3.4 min.", "PBEsol+U search for the lowest filling of the orbitals (28 atoms, 6 k-points, spin-polarised, light settings): 10 min on 16 vCPUs (Intel Xeon).", "Together these used 12 vCPU-hours."]}}